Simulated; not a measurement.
{"formula": "LiSi2B", "space_group": "P4_2/nmc", "property": "lattice thermal conductivity", "of": {"temperature_K": 600}, "method": {"name": "the phonons' Boltzmann equation with three-phonon, four-phonon and isotope scattering, and wave-like tunnelling between branches, on forces from r²SCAN", "program": "The DFT code, phono3py 4.13 and FourPhonon 1.3, with our own scripts for the force constants", "known_error": "In our test of r²SCAN near 300 K on 44 crystals that are bonded in three dimensions, it lay typically 13% above single crystals' measured values and 50% above polycrystals', and one in ten was off by a factor of 2."}, "notes": ["The crystal is taken as perfectly ordered, and any mixing of its elements on one kind of site, as in a solid solution, would usually lower the conductivity, and greatly if their masses differ widely.", "The conductivity is a mean over directions, for the perfect lattice as it is at 0 K, whether or not that survives to this temperature.", "The force constants were fitted to the forces in 46 randomly displaced supercells, with Born charges found by perturbation theory with r²SCAN.", "The strongest bonds set the cubic forces' share, which says little of a loosely held atom.", "The carriers' medians are weighted by the heat that each mode carries, and that of the free path needn't be the product of the other two. These medians follow whichever modes still carry the heat, so more scattering can raise them.", "Branches are counted from the lowest at each wavevector.", "The phonons' mesh has 125 wavevectors, and a listed mode's share of the heat is that of all its equivalent wavevectors together. The modes nearest Γ also stand for the longer waves that the mesh misses, so their shares, and those of the lowest frequencies, depend on the mesh.", "Tunnelling between branches is in the conductivity, and is left out of the shares of the heat and of the medians.", "An element's sites are numbered in the order in which the structure lists them.", "Wavevectors q are in the reciprocal axes of the conventional cell.", "The remaining notes are on the crystal's structure and ground state.", "The gap in r²SCAN is typically 20 to 30% too narrow, by our tests."], "structure": {"origin_choice": 2, "cell": {"a": 6.821, "c": 8.825}, "sites": [["Li", "8g", 0.25, 0.5037, 0.077], ["Si", "8g", 0.25, 0.0692, 0.3639], ["Si", "8g", 0.25, 0.5668, 0.6203], ["B", "8f", 0.5083, 0.4917, 0.25]], "relaxed_in": "r²SCAN", "starting_structure": "a calculated one from the Materials Project"}, "values": {"conductivity_W_per_m_K": 6.5, "conductivity_by_axis_W_per_m_K": {"a": 6.5, "b": 6.5, "c": 6.5}, "isotopically_pure_conductivity_W_per_m_K": 6.6, "conductivity_in_100_nm_grains_W_per_m_K": 5.0, "frequency_below_which_heat_is_carried_in_100_nm_grains_cm-1": {"50%": 126, "90%": 235}, "percent_of_heat_by_the_lowest_three_branches_in_100_nm_grains": 67, "lattice_thermal_diffusivity_mm2_per_s": 2.2, "isochoric_heat_capacity_MJ_per_m3_K": 2.96, "heat_carriers": {"median_free_path_nm": 23, "median_speed_km_per_s": 5.4, "median_lifetime_ps": 3.8, "percent_of_heat_capacity_that_carries_half_the_heat": 0.72}, "frequency_below_which_heat_is_carried_cm-1": {"50%": 119, "90%": 217}, "percent_of_heat_by_frequency_cm-1": {"0 to 100": 38, "100 to 150": 34, "150 to 200": 17, "200 to 250": 5, "250 to 300": 3, "over 300": 4}, "percent_of_heat_by_branch": {"1": 19, "2": 25, "3": 29, "4": 4, "5": 4, "6": 1, "7 to 96": 17}, "modes_that_carry_the_most_heat": [{"branch": 3, "at": "q = (1/5, 0, 0)", "equivalent_wavevectors": 4, "frequency_cm-1": 97, "speed_km_per_s": 9.2, "lifetime_ps": 8.2, "percent_of_heat": 8.0}, {"branch": 3, "at": "q = (1/5, 0, 1/5)", "equivalent_wavevectors": 8, "frequency_cm-1": 120, "speed_km_per_s": 9.1, "lifetime_ps": 5.3, "percent_of_heat": 7.7}, {"branch": 3, "at": "q = (0, 0, 1/5)", "equivalent_wavevectors": 2, "frequency_cm-1": 72, "speed_km_per_s": 9.5, "lifetime_ps": 12, "percent_of_heat": 4.2}, {"branch": 2, "at": "q = (1/5, 0, 1/5)", "equivalent_wavevectors": 8, "frequency_cm-1": 75, "speed_km_per_s": 5.5, "lifetime_ps": 7.4, "percent_of_heat": 4.1}, {"branch": 2, "at": "q = (1/5, 1/5, 1/5)", "equivalent_wavevectors": 8, "frequency_cm-1": 99, "speed_km_per_s": 5.6, "lifetime_ps": 6.7, "percent_of_heat": 3.4}, {"branch": 2, "at": "q = (1/5, 0, 0)", "equivalent_wavevectors": 4, "frequency_cm-1": 60, "speed_km_per_s": 5.9, "lifetime_ps": 8.0, "percent_of_heat": 3.2}, {"branch": 3, "at": "q = (1/5, 1/5, 1/5)", "equivalent_wavevectors": 8, "frequency_cm-1": 144, "speed_km_per_s": 8.0, "lifetime_ps": 3.1, "percent_of_heat": 3.2}, {"branch": 2, "at": "q = (1/5, 1/5, 0)", "equivalent_wavevectors": 4, "frequency_cm-1": 89, "speed_km_per_s": 5.7, "lifetime_ps": 9.5, "percent_of_heat": 2.9}], "heat_capacity_weighted_anharmonic_linewidth_percent_of_frequency": 2.3, "cubic_forces_at_classical_thermal_displacements_percent_of_harmonic": 22, "four_phonon_percent_of_heat_carrying_phonons_scattering": 10, "tunnelling_percent_of_conductivity": 12}, "ground_state": {"method": "r²SCAN", "program": "dft", "energy_above_hull_meV_per_atom": 5, "magnetic_order": "none"}, "notes_on_the_results": {"notes": ["The conductivity would be 11% higher without four-phonon scattering, and unchanged in the relaxation-time approximation.", "Our own correction for the longest sound waves, which phono3py's mesh samples poorly, gives 16% of the conductivity.", "The grains' walls are taken to scatter every phonon. The conductivity in grains includes 0.75 W/(m K) of tunnelling, which was calculated again with the walls' scattering added to the modes' widths.", "Tunnelling isn't calculated again for the mean values without four-phonon scattering and with one isotope of each element, but is held at 0.75 W/(m K).", "By the fitted force constants, the lowest optical mode at Γ is 175 cm⁻¹, moving the atoms mostly perpendicular to c, with 74% of its kinetic energy on Si (46% on Si1 and 28% on Si2) and 18% on B; and the lowest mode of the waves that double the cell, at Z, is 108 cm⁻¹, moving the atoms mostly perpendicular to c, with 70% of its kinetic energy on Si (37% on Si2 and 33% on Si1), 17% on B and 13% on Li. A mode can be low because its atoms are heavy, so these shares needn't show which atom is held most loosely.", "A separate calculation of its harmonic spectrum, by frozen waves, found no imaginary mode at its own wavevectors."]}, "run_times": {"this_property": ["Drawing of randomly displaced supercells: 3 s on 4 vCPUs (AMD EPYC).", "r²SCAN single point, 50 runs: from 6 s (128 atoms, 4 k-points) to 34 s (160 atoms, 12 k-points) on 16 vCPUs, summing to 12 min.", "r²SCAN DFPT permittivity and Born charges with their ground state (32 atoms, 64 k-points, further k-points of its own for the field's response): 44 s on 16 vCPUs (AMD EPYC).", "phono3py and FourPhonon, phonon Boltzmann transport with three-phonon scattering and randomly sampled four-phonon processes, after a fit of force constants to given forces (32 atoms, 125 three-phonon q-points): 3.0 min on 16 vCPUs (AMD EPYC).", "Together these used 4.2 vCPU-hours."]}}